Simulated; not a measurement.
{"material": "bilayer Cu₂Cl(OH)₃", "family": "bilayers of layered halides, oxides and other crystals", "design": {"layer": "Cu2Cl(OH)3"}, "joint": "bilayer Cu₂Cl(OH)₃", "method": "Two layers in vacuum, at 0 K, with their atoms and lattice relaxed in r²SCAN+rVV10 (PAW, 500 eV, and 700 eV for the lattice). They are also pressed up to 1.2 Å closer and relaxed again, and the lower minimum is kept. Stiffnesses are those between the layers' centres of mass, with each plane of atoms free to move as a whole, and that for shear is the mean of two directions. The parted layers keep the joint's lattice. Where a crystal has two unlike gaps that alternate, only one is calculated. Band gaps are found on a k-mesh, where any spin–orbit shift is r²SCAN's, and any shift to HSE06 is interpolated from a mesh that may be coarser. Energies and forces have no spin–orbit coupling or dipole correction. No other stacking, magnetic order or charge-density wave is sought.", "check_against_measurements": {"summary": "The gap was compared with those of 43 bulk crystals (Crystallography Open Database), 36 of them with halogens outermost. On the 40 that gave a value it was 0.02 Å too wide on average, and 0.11 Å off in a change between two of them, against 1.0 Å for predicting none. Only three had gaps under 2 Å, which came out about 0.16 Å too narrow, and without them the error is 0.09 Å against 0.46. All but one had at most 8 atoms in a layer's cell, as only half of the list does. The comparison leaves out hydroxides, which are unchecked, and five layers with pnictogens outermost that had been compared earlier, one of which was 1.1 Å wider than its bulk crystal. The stiffnesses were compared with 13 crystals' each, nearly all from a bulk crystal's elastic constants or vibrations, which needn't be a bilayer's. A change in the shear stiffness was off by a factor of 2.3, against 2.7 for predicting none, and one in the normal stiffness by a factor of 2.6, which is no better than predicting none. Without that same pnictogen the factors are 1.5 and 1.9. The work of separation is unchecked.", "properties": {"gap between the layers": {"bar": "met", "least_change_taken_as_resolved": "0.35 Å"}}, "failed": {"normal stiffness": "an error in a change of 0.96 in the logarithm, against a bar of 0.25 and 0.88 for predicting no change"}}, "start": "The layers began as they lie in a measured crystal, of space group 11 (the Crystallography Open Database's entry 9009464; Hawthorne, Mineralogical Magazine, 1985). Their gap began at 1.53 Å. Once relaxed, they were pressed 1.2 Å closer and relaxed again, which led to the same energy, within 0.002 J/m².", "spins": "The spins began parallel. In one layer as it began, they lower the cell's energy by 1.60 eV. The cell's moment is 8.00 μB.", "k_mesh": [10, 9], "values": {"normal_stiffness_GPa_per_nm": 137.4, "breathing_mode_per_cm": 58.3, "breathing_mode_share_of_rigid_motion": 0.9, "shear_stiffness_GPa_per_nm": 39.9, "shear_modes_per_cm": [31.1, 33.4], "gap_between_outermost_nuclei_angstrom": 1.491, "nearest_atoms": "H–Cl", "nearest_distance_angstrom": 2.25, "work_of_separation_J_per_m2": 0.694, "rigid_pull_angstrom_and_J_per_m2": [[-0.358, 0.2011], [-0.178, 0.0412], [0.002, 0.0], [0.182, 0.0296], [0.362, 0.0972], [0.542, 0.1814], [0.722, 0.269], [0.902, 0.3523], [1.082, 0.4278]], "one_layer_as_it_lies_in_the_joint": {"method": "HSE06 without spin–orbit coupling", "band_gap_eV": 3.12}, "bilayer": {"method": "HSE06 without spin–orbit coupling", "band_gap_eV": 3.37}}, "structure_before_relaxing": {"lattice_angstrom": [[5.636, 0.0, 0.0], [0.0, 6.126, 0.0], [0.0, 0.0, 25.92]], "symbols": ["Cu", "H", "Cu", "O", "Cl", "Cu", "Cu", "O", "O", "O", "H", "Cl", "O", "H", "H", "O", "H", "H", "Cu", "H", "Cu", "O", "Cl", "Cu", "Cu", "O", "O", "O", "H", "Cl", "O", "H", "H", "O", "H", "H"], "positions_angstrom": [[0.0, 0.0, 10.106], [0.101, 1.532, 8.53], [2.845, 4.594, 10.057], [0.652, 1.532, 9.143], [4.606, 1.532, 12.196], [0.0, 3.063, 10.106], [2.791, 1.532, 10.155], [1.829, 6.079, 10.913], [3.807, 0.047, 9.298], [4.984, 4.594, 11.068], [5.535, 4.594, 11.681], [1.03, 4.594, 8.016], [1.829, 3.11, 10.913], [1.937, 3.32, 11.441], [1.937, 5.869, 11.441], [3.807, 3.016, 9.298], [3.699, 2.806, 8.77], [3.699, 0.257, 8.77], [0.306, 0.0, 15.814], [0.408, 1.532, 14.239], [3.151, 4.594, 15.765], [0.958, 1.532, 14.852], [4.912, 1.532, 17.904], [0.306, 3.063, 15.814], [3.097, 1.532, 15.863], [2.135, 6.079, 16.622], [4.113, 0.047, 15.007], [5.29, 4.594, 16.777], [0.205, 4.594, 17.39], [1.336, 4.594, 13.724], [2.135, 3.11, 16.622], [2.243, 3.32, 17.15], [2.243, 5.869, 17.15], [4.113, 3.016, 15.007], [4.005, 2.806, 14.479], [4.005, 0.257, 14.479]], "layer": [0, 0, 0, 0, 0, 0, 0, 0, 0, 0, 0, 0, 0, 0, 0, 0, 0, 0, 1, 1, 1, 1, 1, 1, 1, 1, 1, 1, 1, 1, 1, 1, 1, 1, 1, 1]}, "structure": {"lattice_angstrom": [[5.5941, 0.0, 0.0], [0.0, 6.0546, 0.0], [0.0, 0.0, 25.92]], "symbols": ["Cu", "H", "Cu", "O", "Cl", "Cu", "Cu", "O", "O", "O", "H", "Cl", "O", "H", "H", "O", "H", "H", "Cu", "H", "Cu", "O", "Cl", "Cu", "Cu", "O", "O", "O", "H", "Cl", "O", "H", "H", "O", "H", "H"], "positions_angstrom": [[0.045, -0.032, 10.083], [0.547, 1.514, 8.207], [2.802, 4.541, 10.134], [0.699, 1.514, 9.158], [4.574, 1.514, 12.213], [0.045, 3.059, 10.083], [2.81, 1.514, 10.218], [1.833, 6.024, 10.994], [3.779, 0.033, 9.315], [4.973, 4.541, 11.095], [5.335, 4.541, 11.997], [1.037, 4.541, 8.109], [1.833, 3.058, 10.994], [1.775, 3.187, 11.96], [1.775, 5.895, 11.96], [3.779, 2.994, 9.315], [3.72, 3.013, 8.352], [3.72, 0.015, 8.352], [0.259, 0.032, 15.835], [0.563, 1.514, 13.921], [3.088, 4.541, 15.7], [0.925, 1.514, 14.823], [4.861, 1.514, 17.809], [0.259, 2.996, 15.835], [3.096, 1.514, 15.784], [2.119, 6.021, 16.603], [4.065, 0.03, 14.924], [5.199, 4.541, 16.76], [-0.243, 4.541, 17.711], [1.324, 4.541, 13.705], [2.119, 3.061, 16.603], [2.178, 3.042, 17.566], [2.178, 6.04, 17.566], [4.065, 2.997, 14.924], [4.123, 2.868, 13.958], [4.123, 0.159, 13.958]], "layer": [0, 0, 0, 0, 0, 0, 0, 0, 0, 0, 0, 0, 0, 0, 0, 0, 0, 0, 1, 1, 1, 1, 1, 1, 1, 1, 1, 1, 1, 1, 1, 1, 1, 1, 1, 1]}, "run_times": ["r²SCAN+rVV10 single points, 2 runs (18 atoms): 48 to 102 s each on 16 vCPUs (Intel Xeon).", "r²SCAN+rVV10 relaxation of the lattice in the DFT code, 3 runs (36 atoms): 994 to 4,386 s each on 16 vCPUs (AMD EPYC, Intel Xeon).", "r²SCAN+rVV10 relaxation, 3 runs (18 to 36 atoms): 121 to 588 s each on 16 vCPUs (AMD EPYC).", "r²SCAN+rVV10 single points, 90 runs (36 atoms): 35 to 450 s each on 16 vCPUs (AMD EPYC, Intel Xeon).", "r²SCAN+rVV10 band edges, 4 runs (18 to 36 atoms): 23 to 268 s each on 16 vCPUs (AMD EPYC, Intel Xeon).", "HSE06 band edges, 2 runs (18 to 36 atoms): 823 to 893 s each on 16 vCPUs (AMD EPYC, Intel Xeon)."]}